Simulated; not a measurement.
{"material": "amorphous SiO₂/largely crystalline HfO₂ with an oxide layer of 50% Al and 50% Be, at 3.6×10¹⁴ cations/cm²", "family": "thinner and thicker dipole layers between amorphous silica and largely crystalline hafnia", "design": {"dopant": "Be", "codopant": "Al", "share": 50, "cations": 4}, "added_cations_1e14_per_cm2": {"Al": 1.81, "Be": 1.81}, "method": "Learned potentials made this structure. NEP89 quenched the two films, and PET-MAD relaxed them, and then, with every mass set to 25 u, melted the middle of the stack at 5000 K, held it at 3200 K for 4.5 ps, cooled it to 1400 K in 9 ps and then to 100 K, and relaxed it. r²SCAN at 500 eV (PAW, Γ point, dipole correction) then relaxed it for up to 12 steps, towards 0.12 eV/Å. Atoms tagged 0 stayed where the potentials put them, and those tagged 2 moved as one body. The undoped stacks' and crystalline oxides' values were calculated beforehand in the DFT code, with the same PAW files. A threshold shift is the vacuum step of a blank, which is the same stack with a layer of HfO₂, less this stack's. The blank's layer has as many cations as this one. What HSE06 adds to the blank is taken from a blank with eight. No cell was tested for whether bonds still join the silica to the hafnia.", "check_against_measurements": "At this dose the method failed its check. With La, Al and Y, mean shifts from the blank were 0.165 V off, where predicting no shift gives 0.166, though the three came out in the measured order. From the stack with no layer, which wasn't the check's zero, they were 0.05 V off. The measured values were interpolated or scaled from other doses, and the other elements and quantities are unchecked at this one. Measured with Al alone, in other stacks: +40 mV for each 10¹⁴/cm² (Suarez-Segovia et al., IEEE Electron Device Letters), and +0.12 V for 0.56 nm of its oxide (Zheng et al., IEEE Transactions on Electron Devices, 2022). No measured shift was compared for Be.", "limits": "There is no silicon channel, gate metal or fixed charge, and the layer was put at the interface by hand. The potentials have no explicit long-range electrostatics. PET-MAD's energies favour large dipoles more than r²SCAN's do, so it probably exaggerates differences between layers. The slab's free faces can set its gap. The melt's height is fixed by an assumed volume for each oxide, which the added thickness mostly repeats.", "note": "This is one small glass. Its step scatters from glass to glass by 0.6 to 1.2 V, depending on the layer, so only the mean of many is a prediction. A state's shares are as the DFT code divides it among the atoms, and another division would give other shares.", "zero_of_the_shifts": "The blank only adds HfO₂ to HfO₂, which should shift nothing, yet its vacuum step lies 0.21 ± 0.05 V from that of the stack with no layer, for an unknown cause. So the zero of these shifts is unsure by about that much, and those from the blank were mostly more negative than the measured ones.", "threshold_shift_of_all_cells_V": {"mean": 0.135, "standard_error": 0.071, "cells": 126, "mean_from_the_stack_with_no_layer": 0.341}, "r2SCAN": {"vacuum_step_hafnia_less_silica_eV": -1.082, "slab_gap_eV": 3.471, "highest_filled_state_shares": {"O": 0.95, "Si": 0.0, "Hf": 0.05, "Be": 0.0, "Al": 0.0}, "lowest_empty_state_shares": {"O": 0.48, "Si": 0.0, "Hf": 0.52, "Be": 0.0, "Al": 0.0}, "threshold_shift_V": -0.908, "largest_force_left_eV_per_angstrom": 0.09, "dopants": {"Al": {"effective_coordination_number": 3.37, "oxygen_bond_angstrom": 1.718, "share_of_its_oxygens_on_Si": 0.43, "share_of_its_oxygens_on_Hf": 0.57}, "Be": {"effective_coordination_number": 2.43, "oxygen_bond_angstrom": 1.503, "share_of_its_oxygens_on_Si": 0.8, "share_of_its_oxygens_on_Hf": 0.6}}, "Si_O_Si_bridges": 40, "oxygens_on_one_Si": 16, "O_O_bonds": 0}, "structure_from_the_learned_potentials": {"cell_angstrom": [10.5, 10.5, 28.0], "elements": "O O O Si O O O Si Si Si O O O O Si O O O O O O O O O O Si Si O O O Si Si O Si O O Si O O O Si Si Si O Si O O Si O O O O O O O O Si O Si O O Si Si O Si O Si Si O Si O O O Hf O O Hf O O Hf O O O Hf O O Hf Hf Hf O O Hf Hf O O O Hf Hf O O O O O O O Hf O Hf Hf Hf O O O O O O O Hf O O Hf O O Hf O Hf O O O Hf Hf O Hf O O O O O O O O Hf Hf O O O O O Be Al O Al Be", "tags": "100111011010110110000010100110101110001000001010011100100010110000110111221221111112122221112211212222122111121212221111221121111111212112222121111111111", "positions_angstrom": [[7.668, 10.211, 12.294], [8.244, 7.063, 5.454], [1.873, 1.411, 7.274], [4.881, 2.874, 14.514], [6.14, 7.727, 16.642], [2.381, 6.35, 10.47], [1.326, 9.439, 7.543], [6.591, 6.202, 10.972], [9.922, 2.642, 9.922], [7.905, 9.722, 8.75], [7.3, 2.339, 12.377], [9.821, 8.393, 6.732], [3.079, 9.098, 17.631], [9.431, 1.302, 13.353], [4.308, 3.884, 6.663], [0.802, 2.859, 10.685], [4.938, 6.128, 10.956], [9.495, 9.501, 9.079], [7.973, 9.884, 5.539], [5.726, 4.216, 5.939], [7.394, 2.097, 5.807], [3.8, 10.243, 7.768], [9.04, 1.498, 10.699], [7.485, 3.846, 7.856], [7.319, 5.938, 9.54], [7.238, 3.66, 6.243], [0.405, 1.994, 7.023], [1.495, 4.722, 15.64], [5.704, 3.25, 10.455], [1.698, 5.361, 8.009], [6.656, 9.27, 11.447], [2.68, 9.256, 8.39], [3.286, 3.99, 10.807], [4.187, 0.383, 15.616], [0.456, 1.818, 15.41], [7.784, 0.582, 7.869], [1.443, 4.853, 6.479], [3.001, 4.612, 5.968], [3.494, 9.613, 14.898], [8.394, 4.509, 5.464], [8.338, 4.94, 8.714], [3.43, 1.327, 7.663], [1.965, 6.646, 8.949], [0.536, 7.417, 9.006], [5.93, 6.895, 15.263], [4.382, 4.26, 8.267], [9.184, 4.099, 9.808], [0.031, 8.687, 8.135], [7.431, 8.528, 7.711], [2.569, 9.641, 9.964], [5.11, 9.544, 11.801], [5.45, 0.058, 16.579], [0.649, 3.451, 6.386], [0.347, 5.81, 5.676], [6.859, 9.765, 9.93], [4.195, 2.248, 6.576], [9.213, 5.822, 5.991], [9.158, 5.789, 7.618], [6.335, 3.527, 11.944], [9.852, 1.128, 6.143], [3.019, 5.563, 12.906], [0.439, 1.66, 13.789], [8.248, 0.815, 6.315], [3.086, 7.684, 8.33], [8.273, 8.459, 6.296], [10.147, 2.132, 8.418], [3.464, 5.556, 11.378], [4.302, 3.352, 9.641], [3.798, 1.894, 9.135], [8.372, 1.172, 12.146], [10.05, 8.64, 13.451], [6.989, 7.676, 11.544], [9.26, 1.031, 20.27], [5.337, 9.868, 20.971], [1.75, 7.442, 15.027], [4.063, 2.725, 22.168], [5.536, 6.188, 20.658], [0.456, 9.858, 18.338], [9.526, 7.916, 19.725], [2.041, 2.846, 16.48], [4.685, 1.279, 14.333], [4.976, 6.06, 18.554], [3.472, 3.894, 17.493], [2.956, 7.75, 21.914], [3.188, 6.659, 16.877], [1.168, 4.401, 20.475], [5.43, 2.655, 20.628], [7.89, 0.988, 21.806], [0.498, 6.397, 20.458], [1.476, 0.598, 13.22], [7.537, 5.069, 17.539], [10.002, 0.523, 17.048], [2.716, 4.404, 21.777], [3.517, 9.705, 22.363], [9.022, 3.656, 19.971], [7.223, 6.974, 19.602], [0.098, 2.599, 20.735], [1.316, 9.214, 14.011], [6.135, 8.136, 21.46], [6.985, 5.976, 22.155], [3.922, 4.308, 20.132], [6.45, 4.374, 20.251], [4.706, 7.37, 14.283], [8.85, 9.509, 21.768], [1.262, 8.346, 21.005], [9.291, 7.207, 14.529], [10.066, 5.711, 13.65], [4.726, 8.161, 18.008], [9.228, 3.749, 17.768], [8.111, 7.61, 21.329], [8.352, 9.967, 17.435], [9.259, 2.658, 22.288], [3.067, 1.217, 16.432], [1.585, 2.734, 22.34], [1.686, 6.159, 22.219], [1.24, 0.742, 20.8], [5.862, 9.467, 18.973], [8.54, 6.862, 18.059], [0.818, 3.224, 13.311], [1.577, 6.811, 18.753], [10.347, 9.838, 20.206], [3.99, 7.778, 20.256], [9.866, 5.587, 18.645], [6.752, 0.632, 17.981], [6.274, 0.045, 22.546], [5.755, 4.159, 17.314], [9.474, 4.076, 15.874], [9.759, 7.388, 16.495], [5.786, 2.505, 18.439], [3.061, 5.458, 18.557], [1.508, 8.105, 17.014], [7.342, 6.884, 14.515], [8.022, 4.302, 21.653], [5.966, 3.038, 15.707], [6.553, 0.927, 20.241], [0.531, 2.531, 17.954], [7.056, 4.982, 11.937], [6.784, 2.74, 22.136], [9.415, 6.034, 21.665], [3.94, 0.929, 20.292], [4.141, 6.016, 22.177], [3.162, 5.741, 14.94], [2.815, 1.124, 21.939], [8.385, 1.929, 17.501], [5.2, 5.47, 15.656], [3.45, 3.553, 14.899], [2.834, 8.586, 12.713], [0.632, 9.716, 15.855], [1.41, 3.38, 11.874], [3.475, 9.368, 11.354], [5.202, 3.564, 13.08], [0.09, 4.414, 14.611], [3.932, 8.59, 13.864]]}, "structure_after_r2SCAN": {"cell_angstrom": [10.5, 10.5, 28.0], "elements": "O O O Si O O O Si Si Si O O O O Si O O O O O O O O O O Si Si O O O Si Si O Si O O Si O O O Si Si Si O Si O O Si O O O O O O O O Si O Si O O Si Si O Si O Si Si O Si O O O Hf O O Hf O O Hf O O O Hf O O Hf Hf Hf O O Hf Hf O O O Hf Hf O O O O O O O Hf O Hf Hf Hf O O O O O O O Hf O O Hf O O Hf O Hf O O O Hf Hf O Hf O O O O O O O O Hf Hf O O O O O Be Al O Al Be", "tags": "100111011010110110000010100110101110001000001010011100100010110000110111221221111112122221112211212222122111121212221111221121111111212112222121111111111", "positions_angstrom": [[7.716, 10.193, 12.265], [8.244, 7.063, 5.454], [1.873, 1.411, 7.274], [4.977, 2.725, 14.418], [6.225, 7.53, 16.549], [2.394, 6.315, 10.454], [1.326, 9.439, 7.543], [6.609, 6.196, 10.962], [9.963, 2.666, 9.92], [7.905, 9.722, 8.75], [7.406, 2.334, 12.347], [9.821, 8.393, 6.732], [3.227, 8.911, 17.511], [9.505, 1.201, 13.348], [4.308, 3.884, 6.663], [0.849, 2.959, 10.653], [4.957, 6.143, 10.967], [9.495, 9.501, 9.079], [7.973, 9.884, 5.539], [5.726, 4.216, 5.939], [7.394, 2.097, 5.807], [3.8, 10.243, 7.768], [9.151, 1.481, 10.709], [7.485, 3.846, 7.856], [7.316, 5.944, 9.518], [7.238, 3.66, 6.243], [0.405, 1.994, 7.023], [1.611, 4.546, 15.65], [5.785, 3.202, 10.398], [1.698, 5.361, 8.009], [6.689, 9.255, 11.439], [2.68, 9.256, 8.39], [3.376, 3.976, 10.768], [4.357, 0.215, 15.472], [0.596, 1.608, 15.374], [7.784, 0.582, 7.869], [1.443, 4.853, 6.479], [3.001, 4.612, 5.968], [3.648, 9.45, 14.768], [8.394, 4.509, 5.464], [8.338, 4.94, 8.714], [3.43, 1.327, 7.663], [1.965, 6.646, 8.949], [0.536, 7.417, 9.006], [6.026, 6.698, 15.169], [4.382, 4.26, 8.267], [9.178, 4.098, 9.807], [0.031, 8.687, 8.135], [7.431, 8.528, 7.711], [2.591, 9.635, 9.97], [5.142, 9.504, 11.802], [5.643, -0.092, 16.41], [0.649, 3.451, 6.386], [0.347, 5.81, 5.676], [6.856, 9.765, 9.923], [4.195, 2.248, 6.576], [9.213, 5.822, 5.991], [9.158, 5.789, 7.618], [6.409, 3.488, 11.89], [9.852, 1.128, 6.143], [3.006, 5.428, 12.865], [0.533, 1.502, 13.756], [8.248, 0.815, 6.315], [3.086, 7.684, 8.33], [8.273, 8.459, 6.296], [10.147, 2.132, 8.418], [3.487, 5.525, 11.351], [4.361, 3.332, 9.621], [3.798, 1.894, 9.135], [8.451, 1.14, 12.134], [10.137, 8.497, 13.407], [7.037, 7.665, 11.523], [9.429, 0.797, 20.188], [5.505, 9.634, 20.889], [1.894, 7.279, 14.969], [4.231, 2.491, 22.087], [5.704, 5.954, 20.576], [0.61, 9.608, 18.256], [9.688, 7.683, 19.647], [2.178, 2.629, 16.426], [4.804, 1.134, 14.181], [5.121, 5.809, 18.466], [3.622, 3.668, 17.421], [3.125, 7.517, 21.833], [3.327, 6.454, 16.825], [1.337, 4.167, 20.394], [5.598, 2.421, 20.546], [8.059, 0.754, 21.725], [0.667, 6.163, 20.376], [1.534, 0.43, 13.14], [7.681, 4.844, 17.468], [10.135, 0.294, 16.991], [2.885, 4.17, 21.696], [3.686, 9.472, 22.282], [9.191, 3.425, 19.896], [7.378, 6.745, 19.52], [0.266, 2.365, 20.653], [1.42, 9.033, 13.944], [6.304, 7.902, 21.378], [7.153, 5.742, 22.074], [4.091, 4.074, 20.051], [6.619, 4.14, 20.17], [4.805, 7.169, 14.186], [9.019, 9.275, 21.687], [1.43, 8.112, 20.924], [9.378, 7.043, 14.452], [10.197, 5.55, 13.617], [4.834, 7.928, 17.939], [9.36, 3.516, 17.708], [8.28, 7.376, 21.248], [8.5, 9.731, 17.392], [9.427, 2.424, 22.206], [3.243, 1.034, 16.314], [1.754, 2.5, 22.259], [1.855, 5.926, 22.138], [1.409, 0.508, 20.718], [5.973, 9.261, 18.861], [8.694, 6.631, 17.99], [0.906, 3.076, 13.322], [1.736, 6.6, 18.686], [10.516, 9.604, 20.125], [4.158, 7.544, 20.175], [10.03, 5.36, 18.55], [6.885, 0.414, 17.883], [6.442, -0.189, 22.464], [5.889, 3.951, 17.24], [9.585, 3.836, 15.813], [9.858, 7.184, 16.4], [5.944, 2.285, 18.352], [3.206, 5.22, 18.485], [1.647, 7.915, 16.957], [7.436, 6.694, 14.421], [8.191, 4.068, 21.572], [6.065, 2.862, 15.609], [6.722, 0.693, 20.16], [0.673, 2.304, 17.92], [7.09, 4.962, 11.897], [6.952, 2.507, 22.055], [9.583, 5.8, 21.584], [4.108, 0.695, 20.211], [4.31, 5.782, 22.096], [3.273, 5.554, 14.895], [2.984, 0.89, 21.857], [8.523, 1.702, 17.426], [5.312, 5.274, 15.576], [3.534, 3.371, 14.824], [2.917, 8.388, 12.624], [0.767, 9.52, 15.786], [1.412, 3.385, 11.901], [3.517, 9.306, 11.334], [5.266, 3.488, 13.014], [0.21, 4.274, 14.613], [4.031, 8.388, 13.761]]}, "run_times": ["melt and quench of 2 cells with the learned potential PET-MAD, 64 runs (153 atoms): 2,022 to 5,559 s each on 4 vCPUs (AMD EPYC, Intel Xeon).", "r²SCAN relaxation, 128 runs (153 atoms): 87 to 717 s each on 16 vCPUs (AMD EPYC, Intel Xeon).", "HSE06 single point, 4 runs (153 atoms): 352 to 826 s each on 16 vCPUs (AMD EPYC, Intel Xeon)."]}